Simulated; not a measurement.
{"formula": "SnS2", "space_group": "P-3m1", "property": "barrier to an ion's migration", "of": {"ion": "S", "charge": -2, "mechanism": "vacancy", "path": "the easiest"}, "method": {"name": "r²SCAN+rVV10 in a supercell, on paths from nudged elastic bands in the learned potential PET-MAD", "program": "The DFT code, with UPET 0.3.1 and ASE 3.30 for the paths", "known_error": "For doubly charged ions in crystals without moments we have compared only four barriers with measurements, which plain r²SCAN missed by 0.1 to 0.3 eV, three of them too low."}, "notes": ["The barrier is the least energy, above the lowest form of one isolated vacancy, at which the hops that were found join into an endless path. The energy to make the vacancy, its binding to other defects, and zero-point motion are left out.", "The supercell has 54 atoms and repeats every 11.0 Å, with the crystal's lattice held. The vacancy is made by removing S²⁻, against a uniform background charge, so no polaron goes with it.", "The potential's own values and the size corrections come from structures that the learned potential PET-MAD relaxed and DFT didn't. The potential was trained on r²SCAN, and has no notion of charge.", "Each energy has its own size correction, for the strain between the defect and its periodic copies, which the potential finds in a cell of 324 atoms. By a sum over point charges, the charge's interaction with its copies makes the barrier too high by about 0.9 eV divided by the static permittivity, which wasn't calculated.", "Fixed settings of the search for hops, unless a run says otherwise: BFGS relaxes the defect's forms to 0.015 eV/Å or for 150 steps, whichever comes first. A band starts with 5 to 9 images between its ends, and has springs of 1 eV/Å² and the improved tangent. FIRE moves it to 0.3 eV/Å or for 25 steps, and then, with its top image climbing and looser limits for the others, to 0.04 eV/Å or for 80 steps. A band that passes a resting place is split there. A top image that hasn't settled is then moved on its own, by BFGS. A hop is given up if its ends relax to other places, if over 0.12 eV/Å is left on its top image, or if an atom jumps over 2.2 Å between images. In a larger cell BFGS relaxes each form and saddle to 0.01 eV/Å or for 110 steps, with a saddle kept from moving along its band. Any band still running 120 minutes into the search is stopped, and so is any relaxation at 180 minutes.", "Fixed settings of DFT's correction of a hop: it takes up to 10 quasi-Newton steps, which start from the potential's force constants and move no atom over 0.2 Å. They end once the next is predicted to change the energy by under 0.02 eV, or 0.06 after the last that is allowed, and that change is added. A saddle whose first forces reach 0.15 eV/Å (rms) is also tested by a step off it.", "The values leave out spin–orbit coupling.", "The remaining notes are on the crystal's structure and ground state.", "The gap in r²SCAN+rVV10 is typically 20 to 30% too narrow, by our tests."], "caution": "Some of these results are doubtful; see the notes after them.", "values": {"barrier_eV": 1.28, "path_crosses_the_crystal": "in the ab plane", "hops_calculated_in_DFT": [{"between": "two S sites", "length_Å": 3.66, "direction": "along a", "saddle_above_the_lowest_form_eV": 1.28}, {"between": "two S sites", "length_Å": 3.61, "saddle_above_the_lowest_form_eV": 1.33}], "neighbours_of_the_moving_ion": {"at_the_limiting_saddle": "1 Sn at 2.38 Å, 2 more Sn at 2.94 Å and 4 S at 3.13 to 3.49 Å", "nearest_other_atom_there": "S at 4.14 Å", "nearest_Sn_there_had_they_not_moved": "2.02 Å", "nearest_Sn_when_it_is_on_its_lattice_site": "3 at 2.57 Å"}, "size_correction_in_the_barrier_eV": -0.11, "by_the_learned_potential_alone": {"barrier_eV": 1.36, "energies_along_the_limiting_hop_without_size_correction_eV": [0.0, 0.24, 0.79, 1.22, 1.46, 1.24, 0.82, 0.25, 0.0], "limiting_hop_bows_by_Å": 0.2}}, "structure": {"cell": {"a": 3.661, "c": 5.965}, "sites": [["Sn", "1a", 0, 0, 0], ["S", "2d", "1/3", "2/3", 0.2455]], "relaxed_in": "r²SCAN+rVV10", "starting_structure": "a calculated one from the Materials Project"}, "ground_state": {"method": "r²SCAN+rVV10", "program": "dft", "energy_above_hull_meV_per_atom": 0, "magnetic_order": "none"}, "notes_on_the_results": {"notes": ["On the potential's vacancy and saddle, r²SCAN+rVV10 found forces of 0.09 eV/Å (rms). Relaxing them in r²SCAN+rVV10 moved atoms by up to 0.03 Å. That took 1 step for the vacancy and 1 step for the saddle.", "Joining hops into one network in all three directions takes 2.11 eV without a size correction, by a calculation that rests partly on structures which only the potential PET-OMat relaxed.", "To the potential this lattice is squeezed, with a mean pressure of 1.0 GPa, which can shift its own values.", "In the supercell the potential has 1.46 eV for the saddle that limits its own easiest path, and on the same structures, with no atom moved, a second potential, PET-OMat, has 1.18 eV.", "The search follows a limited number of forms and hops, and can miss a lower path. Of 5 candidate hops, 4 were followed to a saddle."]}, "run_times": {"this_property": ["The learned potential PET-MAD, relaxations and nudged elastic bands for a vacancy's hops (53 atoms, at least 4 paths, minima and saddles relaxed again with 323 atoms): 11 min on 16 vCPUs (AMD EPYC).", "The learned potential PET-MAD, finite-difference Hessian to precondition DFT's steps, 3 runs (53 atoms): 27 to 28 s each on 4 vCPUs (Intel Xeon), summing to 82 s.", "r²SCAN+rVV10 single point, 6 runs (53 atoms, 1 k-point, charged cell): 54 s to 3.0 min each on 4 vCPUs, summing to 8.3 min.", "Together these used 3.6 vCPU-hours."]}}